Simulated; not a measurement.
{"formula": "Ge4Se3S", "space_group": "P-1", "property": "a dopant's or impurity's charge states, levels and formation energy", "of": {"defect": "interstitial Ta"}, "series": ["Guests between the atoms in Ge4Se3S (P-1)", "Ta between the atoms in different crystals"], "results": {"r²SCAN+rVV10": {"method": {"name": "r²SCAN+rVV10 supercell at one k-point, searched from several starting structures in PBEsol, corrected for its size, and set against HSE06's band edges, with the energies of the states that are stable or nearly so from a larger supercell of 144 atoms at four k-points", "program": "VASP 6.6.1 for the supercells and the alignment of the band edges, and our DFT code for the host's permittivities, gap in HSE06 and competing phases, with our own scripts for the search, the relaxations and the size correction", "known_error": "As it's run here, against 10 measured levels of interstitials (all in Si or Ge), this method was 0.08 eV off on average, or 7% of the gap (18% at worst), where guessing mid-gap is 27% off. Any that it didn't find in the gap (2) count as at its edge. That passed our mark. As it's run here, against 33 measured levels of 4d and 5d metals on a site (21 in Si or Ge), this method was 0.18 eV off on average, or 14% of the gap (35% at worst), and mostly too high, where guessing mid-gap is 26% off. Any that it didn't find in the gap (5) count as at its edge. That passed our mark. The tests of the method as it's run here weren't blind: the calculation, and our rules for which values count, were refined after results on those cases had been seen, though nothing was fitted to them. Formation energies were checked only for 8 interstitial 3d metals in Si, and were 0.43 eV (16%) from measured ones on average, and mostly too low.", "formation_energies": "They are VASP's, all raised by 0.04 eV, which is our DFT code's difference from it on single points at a charge of +1, each with its own elements. That is because VASP's PAW files here are lighter."}, "values": {"host_band_gap_in_HSE06_eV": 1.46, "stable_charges": [4, 3, 2, 1, 0, -1], "transition_levels": [{"charges": "+4/+3", "above_valence_band_eV": 0.32, "below_conduction_band_eV": 1.14}, {"charges": "+3/+2", "above_valence_band_eV": 0.58, "below_conduction_band_eV": 0.87}, {"charges": "+2/+1", "above_valence_band_eV": 0.63, "below_conduction_band_eV": 0.82}, {"charges": "+1/0", "above_valence_band_eV": 0.73, "below_conduction_band_eV": 0.73}, {"charges": "0/-1", "above_valence_band_eV": 1.05, "below_conduction_band_eV": 0.41}], "formation_energy_with_fermi_level_at_valence_band_top_eV": {"+5": 2.42, "+4": 2.41, "+3": 2.73, "+2": 3.31, "+1": 3.95, "0": 4.68, "-1": 5.72}, "formation_energy_with_fermi_level_in_mid_gap_eV": 4.68, "growth_for_these_energies": {"favours_the_defect": "most", "chemical_potentials_from_elements_at_0_K_eV": {"Ta": -2.44}, "in_equilibrium_with": ["the phases into which the crystal would decompose, in its place", "elemental Ge", "solid GeS₂ from the Materials Project", "solid GeTa₃S₆ (structure by analogy)"]}, "unpaired_electrons": {"+4": 1, "+3": null, "+2": null, "+1": 0, "0": null, "-1": 0}, "capture_of_a_carrier": {"check_of_the_relaxation_energy": {"method": "r²SCAN+rVV10 in VASP, on its own structures, corrected for each cell's size", "in_the_first_supercell_at_one_k_point_eV": 0.17, "in_144_atoms_with_four_k_points_eV": 0.32}, "doubt": "In r²SCAN+rVV10 a larger supercell with four k-points makes the relaxation energy 88% higher. Neither cell's value is known to be right. This capture's own is the first cell's, so it and the distance, Huang–Rhys factor, barrier and emission that go with it can't be trusted. The zero-phonon line doesn't depend on it.", "charge_before": 0, "captures": "hole", "zero_phonon_line_eV": 0.73, "relaxation_energy_eV": 0.17, "mean_phonon_energy_meV": null, "huang_rhys_factor": null, "classical_barrier_to_nonradiative_capture_eV": null, "emission_peak_if_radiative_eV": null, "emission_width_at_300_K_eV": null}}, "bader_charges": {"method": "Bader's partition of r²SCAN+rVV10's density in our DFT code, on VASP's structures and spins, in units of e. They are usually much smaller than formal charges.", "by_the_cell's_charge": {"+4": {"guest": 1.68, "nearest_neighbours": [{"element": "Ge", "count": 3, "mean_charge": 0.66, "in_the_perfect_crystal": 0.74}, {"element": "Se", "count": 3, "in_the_perfect_crystal": -0.68}, {"element": "S", "count": 1, "mean_charge": -0.88, "in_the_perfect_crystal": -0.86}]}, "+3": {"guest": 1.57, "nearest_neighbours": [{"element": "Ge", "count": 2, "mean_charge": 0.62, "in_the_perfect_crystal": 0.74}, {"element": "Se", "count": 3, "mean_charge": -0.72, "in_the_perfect_crystal": -0.68}, {"element": "S", "count": 1, "mean_charge": -0.91, "in_the_perfect_crystal": -0.86}]}, "+2": {"guest": 1.61, "nearest_neighbours": [{"element": "Ge", "count": 3, "mean_charge": 0.54, "in_the_perfect_crystal": 0.74}, {"element": "Se", "count": 3, "mean_charge": -0.74, "in_the_perfect_crystal": -0.68}, {"element": "S", "count": 1, "mean_charge": -0.9, "in_the_perfect_crystal": -0.86}]}, "+1": {"guest": 1.54, "nearest_neighbours": [{"element": "Ge", "count": 1, "mean_charge": 0.3, "in_the_perfect_crystal": 0.74}, {"element": "Se", "count": 3, "mean_charge": -0.73, "in_the_perfect_crystal": -0.68}, {"element": "S", "count": 1, "mean_charge": -0.85, "in_the_perfect_crystal": -0.86}]}, "0": {"guest": 1.54, "nearest_neighbours": [{"element": "Ge", "count": 3, "mean_charge": 0.38, "in_the_perfect_crystal": 0.74}, {"element": "Se", "count": 3, "mean_charge": -0.75, "in_the_perfect_crystal": -0.68}, {"element": "S", "count": 1, "mean_charge": -0.89, "in_the_perfect_crystal": -0.86}]}, "−1": {"guest": 1.46, "nearest_neighbours": [{"element": "Ge", "count": 1, "mean_charge": 0.2, "in_the_perfect_crystal": 0.74}, {"element": "Se", "count": 2, "mean_charge": -0.77, "in_the_perfect_crystal": -0.68}, {"element": "S", "count": 1, "mean_charge": -0.84, "in_the_perfect_crystal": -0.86}]}}}, "second_code": {"method": "Our DFT code repeated the stable states in r²SCAN+rVV10 as single points on VASP's structures and spins, with its own PAW files and its own energies of the elements. It then searched each for a lower electronic state, with the spin free and the atoms held. The structures, the band edges, any change in a larger supercell and any hydrogen-like estimate are taken from the first calculation, so those aren't checked.", "levels_above_valence_band": {"(+4/+3)": {"VASP_eV": 0.32, "dft_eV": 0.32, "difference_as_percent_of_the_gap": 0.1}, "(+3/+2)": {"VASP_eV": 0.58, "dft_eV": 0.6, "difference_as_percent_of_the_gap": 0.8}, "(+2/+1)": {"VASP_eV": 0.63, "dft_eV": 0.67, "difference_as_percent_of_the_gap": 2.7}, "(+1/0)": {"VASP_eV": 0.73, "difference_as_percent_of_the_gap": -1.4}, "(0/−1)": {"VASP_eV": 1.05, "dft_eV": 1.09, "difference_as_percent_of_the_gap": 3.0}}, "formation_energy_from_the_elements_in_mid_gap": {"VASP_eV": 2.2, "dft_eV": 2.24, "difference_as_percent": 1.8}, "search_by_charge": {"+4": "It found no state more than 0.05 eV lower.", "+3": "It found no state more than 0.05 eV lower.", "+2": "It found no state more than 0.05 eV lower.", "+1": "It found no state more than 0.05 eV lower.", "0": "It found no state more than 0.05 eV lower.", "−1": "It found no state more than 0.05 eV lower."}}, "g0w0": {"method": "Our DFT code ran G₀W₀ from r²SCAN, without spin–orbit coupling, on the host's own cell, with a k-mesh of 3×3×2, and on the defect's closed shells, with the supercell's 64 sites and one k-point. A closed shell's quasiparticle gives the level with the atoms held, and our own code corrects that for the cell's size, taking its charge as a point. VASP's energy of the relaxation that follows is added where an electron leaves, and subtracted where one arrives. A level that takes several electrons at once is the mean of its steps. These levels weren't converged in the cell's size or checked against measurements, and a d or f level can depend strongly on the functional from which G₀W₀ starts.", "host's_gap_eV": 1.6, "levels": {"(+2/+1)": {"r²SCAN+rVV10's_level_as_percent_of_HSE06's_gap": 44, "G₀W₀'s_level_above_its_valence_band_eV": 0.7, "as_percent_of_its_gap": 44, "steps": [{"from_charge": 1, "to_charge": 2, "G₀W₀'s_level_with_the_atoms_held_eV": 0.17, "r²SCAN+rVV10's_relaxation_energy_eV": 0.7, "change_in_a_larger_supercell_eV": -0.16}]}, "(+1/0)": {"r²SCAN+rVV10's_level_as_percent_of_HSE06's_gap": 50, "G₀W₀'s_level_above_its_valence_band_eV": 0.84, "as_percent_of_its_gap": 53, "steps": [{"from_charge": 1, "to_charge": 0, "G₀W₀'s_level_with_the_atoms_held_eV": 1.25, "r²SCAN+rVV10's_relaxation_energy_eV": 0.57, "change_in_a_larger_supercell_eV": 0.17}]}, "(0/−1)": {"r²SCAN+rVV10's_level_as_percent_of_HSE06's_gap": 72, "G₀W₀'s_level_above_its_valence_band_eV": 1.17, "as_percent_of_its_gap": 73, "steps": [{"from_charge": -1, "to_charge": 0, "G₀W₀'s_level_with_the_atoms_held_eV": 0.72, "r²SCAN+rVV10's_relaxation_energy_eV": 0.54, "change_in_a_larger_supercell_eV": -0.1}]}}}}, "HSE06": {"method": {"name": "HSE06 supercell at one k-point, with the atoms relaxed from where r²SCAN+rVV10 left them after a search in PBEsol, and also from where the other hybrid did, and corrected for its size, with r²SCAN+rVV10's changes of energy in a larger supercell of 144 atoms at four k-points", "program": "Our DFT code, after the semilocal runs in VASP 6.6.1, with our own scripts for the search, the relaxations and the size correction", "known_error": "As it's run here, against 9 measured levels of interstitials (all in Si or Ge), this method was 0.13 eV off on average, or 12% of the gap (28% at worst), where guessing mid-gap is 26% off. Any that it didn't find in the gap (2) count as at its edge. That missed our pass mark, since it lacked over a fifth of the levels. It gave no value for 1 more. As it's run here, against 33 measured levels of 4d and 5d metals on a site (21 in Si or Ge), this method was 0.12 eV off on average, or 10% of the gap (32% at worst), and mostly too high, where guessing mid-gap is 26% off. Any that it didn't find in the gap (6) count as at its edge. That passed our mark. The tests of the method as it's run here weren't blind: the calculation, and our rules for which values count, were refined after results on those cases had been seen, though nothing was fitted to them."}, "values": {"host_band_gap_eV": 1.47, "stable_charges": [4, 3, 2, 0, -1], "further_charges_may_be_stable": true, "transition_levels": [{"charges": "+4/+3", "above_valence_band_eV": 0.36, "below_conduction_band_eV": 1.1}, {"charges": "+3/+2", "above_valence_band_eV": 0.61, "below_conduction_band_eV": 0.85}, {"charges": "+2/0", "above_valence_band_eV": 0.74, "below_conduction_band_eV": 0.73}, {"charges": "0/-1", "above_valence_band_eV": 1.21, "below_conduction_band_eV": 0.26}]}}, "DD-RSH-CAM": {"method": {"name": "DD-RSH-CAM supercell at one k-point, with the atoms relaxed from where r²SCAN+rVV10 left them after a search in PBEsol, and also from where the other hybrid did, and corrected for its size, with r²SCAN+rVV10's changes of energy in a larger supercell of 144 atoms at four k-points", "program": "Our DFT code, after the semilocal runs in VASP 6.6.1, with our own scripts for the search, the relaxations and the size correction", "known_error": "As it's run here, against 9 measured levels of interstitials (all in Si or Ge), this method was 0.23 eV off on average, or 20% of the gap (54% at worst), and mostly too high, where guessing mid-gap is 26% off. Any that it didn't find in the gap (2) count as at its edge. That missed our pass mark, since it lacked over a fifth of the levels. It gave no value for 1 more. As it's run here, against 31 measured levels of 4d and 5d metals on a site (21 in Si or Ge), this method was 0.17 eV off on average, or 13% of the gap (32% at worst), and mostly too high, where guessing mid-gap is 25% off. Any that it didn't find in the gap (6) count as at its edge. That passed our mark. It gave no value for 2 more. The tests of the method as it's run here weren't blind: the calculation, and our rules for which values count, were refined after results on those cases had been seen, though nothing was fitted to them."}, "values": {"host_band_gap_eV": 1.41, "stable_charges": [4, 3, 2, 0, -1], "further_charges_may_be_stable": true, "transition_levels": [{"charges": "+4/+3", "above_valence_band_eV": 0.36, "below_conduction_band_eV": 1.06}, {"charges": "+3/+2", "above_valence_band_eV": 0.64, "below_conduction_band_eV": 0.77}, {"charges": "+2/0", "above_valence_band_eV": 0.75, "below_conduction_band_eV": 0.66}, {"charges": "0/-1", "above_valence_band_eV": 1.14, "below_conduction_band_eV": 0.28}]}}}, "formation_energy_from_the_elements_in_mid_gap": {"about": "The guest comes from its element at 0 K, and any atom that it replaces returns to its own, so no compound limits their chemical potentials. The Fermi level is in the middle of HSE06's gap, and each method has its own lowest charge there. The elements have r²SCAN's structures and magnetic orders in each method, but for weak moments and moves worth under 0.05 eV, and any change that r²SCAN found in a larger supercell is added in each. Unless it's noted otherwise, the r²SCAN and rev-vdW-DF2 values are VASP's, shifted by our DFT code's difference from it on single points in r²SCAN. The HSE06 value comes from the same code and supercells as its levels, with no dispersion forces. The rev-vdW-DF2 value comes from single points in VASP on r²SCAN's structures and spins, at each charge within 0.5 eV of the lowest in r²SCAN. HSE06's and rev-vdW-DF2's formation energies haven't been checked against measurements. The charge in mid-gap is +1 in r²SCAN+rVV10, +2 in HSE06, +1 in rev-vdW-DF2. HSE06's value rests on elemental Ta, and a hybrid is poorly suited to a metal with partly filled d bands.", "r²SCAN+rVV10": {"program": "VASP, shifted towards our DFT code", "charge": 1, "energy_eV": 2.24}, "HSE06": {"program": "our DFT code", "charge": 2, "energy_eV": 2.14, "by_charge_with_fermi_level_at_valence_band_top_eV": {"+4": -0.3, "+3": 0.07, "+2": 0.68, "0": 2.15, "−1": 3.35}}, "rev-vdW-DF2": {"program": "VASP, shifted towards our DFT code", "charge": 1, "energy_eV": 1.94}, "agreement": {"on_the_sign": "they agree", "spread_eV": 0.3, "spread_as_percent_of_the_mean_size": 14}}, "explaining_quantities": {"about": "These are for the first supercell, and the charges that came out stable, except those whose energy is only an estimate. Each functional relaxes from the last one's structure, and stops once it's predicted to gain under 8 meV more (16 in r²SCAN, after its first step), so distances may be a few hundredths of an Å off its own minimum, or still the last one's. One k-point can split bonds that should be equal, by as much as 6% for a soft centre in a narrow gap, and so a splitting of that size doesn't show a real distortion. A guest's move off its site may be false too. Orbitals are Kohn–Sham ones at the supercell's one k-point, which misses the band edges, and count from that functional's own valence-band top with no correction for the cell's charge, so they aren't transition levels. The nearest atoms needn't all be bonded.", "host_band_edges_on_r²SCAN+rVV10's_structure_with_the_mean_potentials_aligned": {"r²SCAN+rVV10": {"valence_band_top_eV": 0.0, "conduction_band_bottom_eV": 1.1}, "HSE06": {"valence_band_top_eV": -0.16, "conduction_band_bottom_eV": 1.3}}, "host_static_permittivity_in_r²SCAN_principal_values": [17.0, 17.6, 21.9], "r²SCAN+rVV10": {"moments_and_shares": "within VASP's atomic spheres", "by_charge": {"+4": {"nearest_atoms_Å": {"S": [2.35], "Se": [2.63, 2.63, 2.68], "Ge": [2.72, 2.75, 2.85]}, "largest_move_of_a_host_atom_Å": 1.09, "the_cell's_moment_μB": 1, "moment_on_the_guest_μB": 0.52, "highest_filled_orbital": {"eV": 0.31, "percent_on_the_guest": 54}, "lowest_empty_orbital": {"eV": 0.79, "percent_on_the_guest": 36}}, "+3": {"is_settled": false, "nearest_atoms_Å": {"S": [2.35], "Se": [2.59, 2.65, 2.69], "Ge": [2.69, 2.76]}, "largest_move_of_a_host_atom_Å": 1.2, "the_cell's_moment_μB": 2, "moment_on_the_guest_μB": 0.87, "highest_filled_orbital": {"eV": 0.44, "percent_on_the_guest": 38}, "lowest_empty_orbital": {"eV": 0.92, "percent_on_the_guest": 20}}, "+2": {"is_settled": false, "nearest_atoms_Å": {"S": [2.36], "Se": [2.62, 2.71, 2.71], "Ge": [2.72, 2.73, 2.81]}, "largest_move_of_a_host_atom_Å": 1.12, "the_cell's_moment_μB": 1, "moment_on_the_guest_μB": 0.52, "highest_filled_orbital": {"eV": 0.33, "percent_on_the_guest": 53}, "lowest_empty_orbital": {"eV": 0.83, "percent_on_the_guest": 52}}, "+1": {"nearest_atoms_Å": {"S": [2.24], "Se": [2.55, 2.57], "Ge": [2.71, 2.74]}, "largest_move_of_a_host_atom_Å": 1.04, "the_cell's_moment_μB": 0, "highest_filled_orbital": {"eV": 0.16, "percent_on_the_guest": 22}, "lowest_empty_orbital": {"eV": 1.03, "percent_on_the_guest": 30}}, "0": {"is_settled": false, "nearest_atoms_Å": {"S": [2.32], "Ge": [2.62, 2.7, 2.76], "Se": [2.67, 2.82, 2.82]}, "largest_move_of_a_host_atom_Å": 1.36, "the_cell's_moment_μB": 1, "moment_on_the_guest_μB": 0.51, "highest_filled_orbital": {"eV": 0.34, "percent_on_the_guest": 28}, "lowest_empty_orbital": {"eV": 0.83, "percent_on_the_guest": 45}}, "-1": {"nearest_atoms_Å": {"S": [2.22], "Ge": [2.66, 2.74], "Se": [2.68, 2.71]}, "largest_move_of_a_host_atom_Å": 1.11, "the_cell's_moment_μB": 0, "highest_filled_orbital": {"eV": 0.41, "percent_on_the_guest": 24}, "lowest_empty_orbital": {"eV": 1.18, "percent_on_the_guest": 9}}}}, "HSE06": {"moments_and_shares": "Hirshfeld's and Voronoi's, in our DFT code", "by_charge": {"+4": {"nearest_atoms_Å": {"S": [2.36], "Se": [2.62, 2.63, 2.71], "Ge": [2.74, 2.76, 2.82]}, "largest_move_of_a_host_atom_Å": 1.06, "the_cell's_moment_μB": 1, "moment_on_the_guest_μB": 0.65, "highest_filled_orbital": {"eV": 0.12, "percent_on_the_guest": 40}, "lowest_empty_orbital": {"eV": 1.19, "percent_on_the_guest": 34}}, "+3": {"nearest_atoms_Å": {"S": [2.37], "Se": [2.58, 2.63, 2.68], "Ge": [2.69, 2.78]}, "largest_move_of_a_host_atom_Å": 1.17, "the_cell's_moment_μB": 2, "moment_on_the_guest_μB": 1.09, "highest_filled_orbital": {"eV": 0.5, "percent_on_the_guest": 31}, "lowest_empty_orbital": {"eV": 1.35, "percent_on_the_guest": 12}}, "+2": {"nearest_atoms_Å": {"S": [2.37], "Se": [2.61, 2.69, 2.69], "Ge": [2.72, 2.74, 2.81]}, "largest_move_of_a_host_atom_Å": 1.08, "the_cell's_moment_μB": 1, "moment_on_the_guest_μB": 0.63, "highest_filled_orbital": {"eV": 0.24, "percent_on_the_guest": 40}, "lowest_empty_orbital": {"eV": 1.25, "percent_on_the_guest": 37}}, "0": {"nearest_atoms_Å": {"S": [2.31], "Ge": [2.64, 2.72, 2.78], "Se": [2.68, 2.79, 2.8]}, "largest_move_of_a_host_atom_Å": 1.37, "the_cell's_moment_μB": 1, "moment_on_the_guest_μB": 0.64, "highest_filled_orbital": {"eV": 0.36, "percent_on_the_guest": 15}, "lowest_empty_orbital": {"eV": 1.25, "percent_on_the_guest": 29}}, "-1": {"nearest_atoms_Å": {"S": [2.19], "Ge": [2.67, 2.73], "Se": [2.67, 2.7]}, "largest_move_of_a_host_atom_Å": 1.13, "the_cell's_moment_μB": 0, "highest_filled_orbital": {"eV": 0.43, "percent_on_the_guest": 18}, "lowest_empty_orbital": {"eV": 1.55, "percent_on_the_guest": 4}}}}, "DD-RSH-CAM": {"moments_and_shares": "Hirshfeld's and Voronoi's, in our DFT code", "by_charge": {"+4": {"nearest_atoms_Å": {"S": [2.37], "Se": [2.61, 2.63, 2.67], "Ge": [2.72, 2.76, 2.84]}, "largest_move_of_a_host_atom_Å": 1.07, "the_cell's_moment_μB": 1, "moment_on_the_guest_μB": 0.63, "highest_filled_orbital": {"eV": 0.2, "percent_on_the_guest": 39}, "lowest_empty_orbital": {"eV": 1.21, "percent_on_the_guest": 27}}, "+3": {"nearest_atoms_Å": {"S": [2.37], "Se": [2.58, 2.63, 2.67], "Ge": [2.7, 2.78]}, "largest_move_of_a_host_atom_Å": 1.18, "the_cell's_moment_μB": 2, "moment_on_the_guest_μB": 1.09, "highest_filled_orbital": {"eV": 0.46, "percent_on_the_guest": 31}, "lowest_empty_orbital": {"eV": 1.33, "percent_on_the_guest": 16}}, "+2": {"nearest_atoms_Å": {"S": [2.37], "Se": [2.61, 2.69, 2.69], "Ge": [2.72, 2.75, 2.81]}, "largest_move_of_a_host_atom_Å": 1.1, "the_cell's_moment_μB": 1, "moment_on_the_guest_μB": 0.63, "highest_filled_orbital": {"eV": 0.22, "percent_on_the_guest": 39}, "lowest_empty_orbital": {"eV": 1.2, "percent_on_the_guest": 37}}, "0": {"nearest_atoms_Å": {"S": [2.31], "Ge": [2.65, 2.73, 2.79], "Se": [2.67, 2.79, 2.8]}, "largest_move_of_a_host_atom_Å": 1.36, "the_cell's_moment_μB": 1, "moment_on_the_guest_μB": 0.64, "highest_filled_orbital": {"eV": 0.35, "percent_on_the_guest": 13}, "lowest_empty_orbital": {"eV": 1.21, "percent_on_the_guest": 29}}, "-1": {"nearest_atoms_Å": {"S": [2.2], "Se": [2.67, 2.7], "Ge": [2.67, 2.73]}, "largest_move_of_a_host_atom_Å": 1.12, "the_cell's_moment_μB": 0, "highest_filled_orbital": {"eV": 0.43, "percent_on_the_guest": 17}, "lowest_empty_orbital": {"eV": 1.51, "percent_on_the_guest": 4}}}}}, "structure": {"host": {"relaxed_in": "r²SCAN+rVV10", "relaxed_by": "our DFT code", "cell": {"a": 5.879, "b": 5.879, "c": 11.485, "alpha": 101.76, "beta": 102.22, "gamma": 100.71}, "sites": [["Ge", "2i", 0.1277, 0.246, 0.1248], ["Ge", "2i", 0.2418, 0.616, 0.6208], ["Ge", "2i", 0.2437, 0.8702, 0.3798], ["Ge", "2i", 0.3627, 0.2547, 0.8678], ["Se", "2i", 0.2075, 0.697, 0.1512], ["Se", "2i", 0.2975, 0.8064, 0.8498], ["Se", "2i", 0.3033, 0.2989, 0.3545], ["S", "2i", 0.1889, 0.2112, 0.6502]], "starting_structure": "an ordered model of a disordered alloy, made by putting other elements into a structure from the Materials Project or the Crystallography Open Database and relaxing it with the learned potential PET-OMat"}, "defect_in_r²SCAN+rVV10": {"supercell_vectors_Å": [[-11.759, 0.017, -0.021], [3.539, -2.952, -10.849], [-3.71, -11.548, 0.007]], "the_16_nearest_atoms_from_the_guest_by_charge_Å": {"+4": [["S", 1.79, -1.51, 0.01], ["Se", 0.91, 1.36, -2.06], ["Se", -2.07, 1.63, 0.05], ["Se", -1.22, -1.27, -2.02], ["Ge", 0.61, 2.4, 1.11], ["Ge", -2.3, -1.03, 1.11], ["Ge", 0.53, -0.42, 2.77], ["Ge", 0.85, -0.79, -3.4], ["Se", 3.93, 1.52, 0.03], ["S", 2.77, 0.13, 3.22], ["Se", -0.74, -4.22, 0.04], ["Ge", 4.17, -1.0, 0.34], ["Se", 0.42, -2.84, 3.23], ["Ge", 1.77, -3.94, 0.28], ["S", -3.24, 0.1, 3.02], ["Ge", -2.59, 2.04, -2.99]], "+3, not settled": [["S", 1.75, -1.56, 0.17], ["Se", 0.88, 1.3, -2.06], ["Se", -2.17, 1.51, 0.17], ["Se", -1.23, -1.33, -1.99], ["Ge", 0.7, 2.31, 1.2], ["Ge", -2.35, -0.98, 1.09], ["Ge", 0.39, -0.42, 2.97], ["Ge", 0.81, -0.86, -3.39], ["Ge", -2.57, 1.88, -2.57], ["Se", 3.83, 1.48, 0.14], ["Ge", 4.11, -1.03, 0.49], ["S", 2.7, 0.07, 3.37], ["Se", -0.8, -4.26, 0.16], ["Ge", 1.71, -3.99, 0.45], ["S", 0.63, 4.38, 0.22], ["Se", -0.79, 2.98, 3.19]], "+2, not settled": [["S", 1.82, -1.5, -0.08], ["Se", -1.95, 1.75, -0.04], ["Se", -1.19, -1.26, -2.08], ["Se", 0.94, 1.35, -2.15], ["Ge", 0.93, 2.3, 1.12], ["Ge", -2.11, -1.28, 1.18], ["Ge", 0.61, -0.48, 2.7], ["Ge", 0.84, -0.78, -3.49], ["Ge", -2.37, 1.97, -2.6], ["S", 2.8, 0.06, 3.11], ["Se", 3.94, 1.56, -0.07], ["Se", 0.35, -2.91, 3.11], ["Se", -0.71, -4.23, -0.05], ["Ge", 4.17, -0.96, 0.3], ["S", -3.17, 0.13, 2.9], ["Se", -0.73, 3.01, 2.98]], "+1": [["S", -1.68, 1.32, 0.67], ["Se", 1.77, 0.96, -1.56], ["Se", -0.61, -1.97, -1.54], ["Ge", -1.03, -1.51, 2.01], ["Ge", 1.23, 1.29, 2.07], ["Se", 2.18, -1.8, 0.56], ["Ge", -1.75, 1.42, -1.97], ["Ge", 1.83, -1.54, -2.16], ["Se", 1.31, 3.72, 0.89], ["Ge", 1.13, -1.05, 3.77], ["Se", -3.46, -1.99, 0.88], ["Ge", 0.9, 4.07, -1.66], ["Se", -1.65, 3.89, -1.55], ["S", -0.18, 2.4, 3.85], ["Ge", -3.92, -1.65, -1.63], ["Se", -4.2, 0.89, -1.53]], "0, not settled": [["S", 1.73, -1.49, 0.39], ["Ge", 1.91, 1.32, -1.21], ["Se", -2.03, 1.68, 0.42], ["Ge", -1.04, -2.12, -1.31], ["Ge", -0.78, 0.79, -2.53], ["Se", -1.33, -1.16, 2.2], ["Se", 0.89, 1.51, 2.21], ["Ge", -1.44, 1.17, 3.11], ["Ge", 1.99, -1.69, 2.78], ["S", 0.53, -2.84, -2.98], ["Se", -3.1, 0.2, -2.93], ["Se", -0.91, -4.18, 0.16], ["Se", 3.06, -0.07, -3.0], ["S", -0.56, 3.1, -2.92], ["Se", 4.0, 1.68, 0.1], ["S", 0.39, 4.5, 0.22]], "-1": [["S", -1.63, 1.33, 0.72], ["Ge", -1.31, -1.61, 1.65], ["Se", 1.75, 0.94, -1.8], ["Se", -0.62, -1.9, -1.84], ["Ge", 1.38, 1.61, 1.74], ["Ge", -1.35, 1.05, -2.28], ["Se", 2.21, -1.86, 0.27], ["Ge", 1.77, -1.49, -2.54], ["Ge", 1.07, -1.09, 3.36], ["Se", 1.4, 3.83, 0.5], ["Se", -3.57, -2.09, 0.53], ["S", -0.08, 2.38, 3.59], ["Se", -1.52, 3.64, -1.91], ["Se", -3.93, 0.76, -1.88], ["Se", -2.52, -0.35, 3.62], ["Ge", -1.97, 4.12, 0.57]]}}}, "notes": {"on all the methods": ["Charges from +5 to −1 were calculated, in a supercell of 64 atoms whose images lie 11.8 Å apart. There, at one mean-value k-point, away from Γ, VASP relaxed 294 defect structures with PBEsol, and then, with r²SCAN+rVV10, the best at each charge that the defect held. A relaxation stops, often at its first step in the second functional, once it is predicted to gain under 4 meV more in the first or 8 meV in the second (16 after its first step), and that gain is counted. One that runs out of steps may have up to 50 meV left. The size correction (after Kumagai and Oba) uses a static permittivity of 17 to 22 by axis. Of the structures in PBEsol, 168 began from random places, at charges of +5, +4, +3, +2, +1, 0 and −1. An earlier best structure at each such charge was also relaxed further in PBEsol, towards a tolerance of 0.2 meV. Where PBEsol left other forms near the best there, the lowest few were relaxed in r²SCAN+rVV10 too. Last, 13 in PBEsol began from the best structure of a nearby charge, which led to a lower state at a charge of +2. That stage, with its finds carried to nearby charges, lowered the first supercell's own state by 0.40 eV at +2. Since the first supercell's size can decide between close structures, four more of them, at charges of +5 and 0, were relaxed in r²SCAN+rVV10 in a larger one too. So were three that came of relaxing a winner's structure at a nearby charge in the first supercell, at charges of +2, +1 and −1. For the charge 0 such a structure lies 0.16 eV (11% of HSE06's gap) below the earlier choice there, and 0.04 eV above it in the first supercell. It takes that one's place in both cells, in another spin that lowers it further in the first. A structure that was replaced didn't go on to the hybrids, in which it could be the lower.", "Only its likeliest places and some random ones were calculated, so a lower one may have been missed.", "A guest that takes a host atom's site, and leaves that atom between the others, can count as this defect too, but the search often misses such forms. The values aren't compared with those of the two as separate defects, which may cost less.", "Only the nearest neighbours are listed, so longer bonds may be left out.", "Every value leaves out spin–orbit coupling, which in r²SCAN+rVV10 hardly changes the host's gap. It is strong in the 5d shell of Ta, so any level or spin that involves that shell is less sure.", "The host was relaxed with its symmetry kept. On a coarser k-mesh that both codes took, VASP's gap with the supercell's PAW files differs from our DFT code's in HSE06 by −0.006 eV (−0.4%), and in DD-RSH-CAM by +0.026 eV (+1.8%).", "DD-RSH-CAM's share of exact exchange comes from the electronic permittivity in r²SCAN, and wasn't made self-consistent. Fitted to the screening in the random-phase approximation on r²SCAN's bands, its inverse range is 1.24 Å⁻¹.", "The search can still miss a lower structure. In 91 settled defects of a random sample, twelve further random starting structures at each charge that they held lowered the least energy at some Fermi level by over 0.1 eV in 11, in r²SCAN's first supercell. The median of those falls was 0.4 eV (17% of the gap), and the largest 1.9 eV. Counting unstable charges too, 27 of 424 states fell by over 0.1 eV. This record's search had one more round than was tested there, and how often that still misses a structure wasn't measured.", "At a charge of +2, the search's last stage replaced its earlier state, for a gain of under 0.5 eV. That earlier state could still be the lower in a larger supercell or a hybrid.", "To scale any error here, 0.1 eV is 6.9% of this crystal's gap in HSE06. The tests and other runs of ours that the methods' notes cite mostly used earlier builds of the programs."], "on r²SCAN+rVV10": ["Aligned by the mean electrostatic potential, HSE06's valence-band top lies 0.16 eV below r²SCAN+rVV10's, and its conduction-band bottom 0.19 eV above r²SCAN+rVV10's, whose gap is 1.10 eV with the supercell's settings. Unless it is said below, a deep level stays put while those edges move, so its depth changes by that edge's shift.", "With r²SCAN+rVV10, VASP also relaxed the states that are stable or nearly so in a larger supercell, of 144 atoms whose images lie 15.6 Å apart, and corrected them likewise. That changed their energies by +0.32 eV at +5, +0.14 eV at +4, +0.06 eV at +3, +0.21 eV at +2, +0.05 eV at +1, +0.22 eV at 0 and +0.12 eV at −1. In that cell they and the perfect crystal were last relaxed with four k-points in place of one, which by itself changed their energies by up to 0.15 eV. The results include those changes, while the structures and the relaxation that follows a capture are the first cell's. Any other charge takes the change of the nearest one that was repeated, or of that one's earlier structure where the larger cell chose another. Counting from the valence-band top, and with the structures that the larger cell chose, the first cell alone gave (+5/+4) at 0.18 eV; (+4/+3) at 0.40 eV; (+3/+2) at 0.43 eV; (+2/0) at 0.68 eV; (0/−1) at 1.15 eV. A still larger cell might move (+3/+2), (+2/+1), (+1/0) and the formation energy by up to as much again, either way.", "At a charge of +3, with two unpaired electrons and 59% of the atoms' spin on one Ta, it has 1 S at 2.35 Å, 3 Se at 2.59 to 2.69 Å and 2 Ge at 2.69 to 2.76 Å, and one Ge atom has moved 1.2 Å away from it. At a charge of +2, with one unpaired electron and 66% of the atoms' spin on one Ta, it has 1 S at 2.36 Å, 3 Se at 2.62 to 2.71 Å and 3 Ge at 2.72 to 2.81 Å, and 3 Ge atoms have moved 1.0 to 1.1 Å off their sites. At a charge of +4, with one unpaired electron and 65% of the atoms' spin on one Ta, it has 1 S at 2.35 Å, 3 Se at 2.63 to 2.68 Å and 3 Ge at 2.72 to 2.85 Å, and 3 Ge atoms have moved 0.9 to 1.1 Å away from it. At a charge of +1, it has 1 S at 2.24 Å, 3 Se at 2.55 to 2.88 Å and 1 Ge at 2.71 Å, and 2 Ge atoms have moved 1.0 Å away from it. At a charge of 0, with one unpaired electron and 69% of the atoms' spin on one Ta, it has 1 S at 2.32 Å, 3 Ge at 2.62 to 2.76 Å and 3 Se at 2.67 to 2.82 Å, and 2 Ge atoms have moved 1.2 to 1.4 Å away from it.", "At a charge of +5 it or the atoms near it can rearrange, but the best such structure that was found misses being stable by 0.01 eV where it comes nearest: it has 1 S at 2.30 Å, 3 Se at 2.53 to 2.66 Å and 2 Ge at 2.75 to 2.78 Å, and 2 Ge atoms have moved 1.2 Å away from it.", "These energies put the crystal 31 meV per atom above its competing phases of other formulas, so it is taken as level with them, which narrows the chemical potentials' range or fixes them. From its element at 0 K, whatever else that would form, it costs 2.44 eV less.", "At a charge of 0 the defect can capture a hole from the valence-band top, which frees 0.73 eV. The atoms then move, by 19.9 amu^½ Å in mass-weighted distance, and give 0.17 eV to phonons. Of that relaxation, 0.05 eV is the correction for the cell's size, mostly for the ions' polarisation beyond it. The motion and its forces are only those within the cell. Any error in HSE06's gap passes into these energies. So this capture's relaxation may include a step from one well to another, which one pair of parabolas doesn't describe, and no phonon energy, Huang–Rhys factor, barrier or width is given. This isn't the light of a transition within Ta's own d or f shells, which wasn't calculated. In our tests of an earlier version of this method in GaN, emission peaks were 0.15 to 0.9 eV too low, or 4 to 26% of its gap. In r²SCAN+rVV10 a larger supercell with four k-points makes the relaxation energy 88% higher. Neither cell's value is known to be right. This capture's own is the first cell's, so it and the distance, Huang–Rhys factor, barrier and emission that go with it can't be trusted. The zero-phonon line doesn't depend on it.", "Where Ta has a partly filled d or f shell, its levels are less sure, since r²SCAN misplaces such a shell. The spin isn't settled, since in the first supercell, with no unpaired electrons the charge of +3 lies only about 0.14 eV higher than with two; and with three unpaired electrons the charge of +2 lies only about 0.06 eV higher than with one; and with three unpaired electrons the charge of 0 lies only about 0.12 eV higher than with one.", "The size correction reaches 1.9 eV in the first supercell, so the energy at a charge of +5 is less sure. The charges +2 and +1 are stable by 0.05 eV at most, which is within this method's error, so they may not all be stable. Its structure at a charge of −1 isn't described here, and may differ by bonds that are broken or made.", "The chemical potentials rest on energies at 0 K in r²SCAN+rVV10, by our DFT code, of the elements, the host and any competing phases, each relaxed within its symmetry and searched for lower magnetic states in small cells. Those phases were picked from lists of known and predicted crystals by earlier calculations and learned potentials' estimates, so one may have been missed. Unmeasured cells that seem to be only the host with a little of the guest weren't counted.", "The potentials depend on a compound of which our lists have no measured structure. If it isn't really so stable, the defect would usually cost less."], "on HSE06": ["Our DFT code then relaxed the perfect cell and eleven of the defect's structures in HSE06, on the same lattice but without dispersion forces. The perfect cell's atoms moved by up to 0.02 Å, which gained 0.02 eV, and the defect's structures were given the same moves beforehand. The valence-band top and the gap of 1.47 eV are HSE06's by our DFT code for the crystal's own cell, whose atoms were relaxed likewise, but on a k-mesh and with its symmetry kept. That widened the gap by 0.01 eV.", "At each structure's end our DFT code searched for a lower electronic state, with the net spin free. The atoms were held in that search, so it can miss a state that is lower only once they have moved. For the states that count it found none more than 0.03 eV lower.", "At a charge of +4 the defect was also relaxed from the structure and spin that it has in DD-RSH-CAM, which gave no clearly lower state that it holds tightly.", "With r²SCAN+rVV10, VASP also relaxed the states that are stable or nearly so in a larger supercell, of 144 atoms whose images lie 15.6 Å apart, and corrected them likewise. That changed their energies by +0.32 eV at +5, +0.14 eV at +4, +0.06 eV at +3, +0.21 eV at +2, +0.05 eV at +1, +0.22 eV at 0 and +0.12 eV at −1. In that cell they and the perfect crystal were last relaxed with four k-points in place of one, which by itself changed their energies by up to 0.15 eV. HSE06 wasn't run in that cell, and its energies at those charges are given the same changes. A still larger cell might move a level by up to as much again, either way. Any other charge takes the change of the nearest one that was repeated, or of that one's earlier structure where the larger cell chose another.", "As the Fermi level rises through the gap, the defect's charge goes from +4 to +3, then +2, then 0, then −1. (+4/+3) lies 0.36 eV above the valence-band top and 1.10 eV below the conduction-band bottom. (+3/+2) lies 0.61 eV above the valence-band top and 0.85 eV below the conduction-band bottom. (+2/0) lies 0.74 eV above the valence-band top and 0.73 eV below the conduction-band bottom. It takes more than one electron at once, but there the charge +1 lies 0.09 eV higher, so near that a negative U isn't shown. (0/−1) lies 1.21 eV above the valence-band top and 0.26 eV below the conduction-band bottom.", "Counting from the valence-band top, the study from r²SCAN+rVV10's energies, in HSE06's gap of 1.46 eV on r²SCAN's structure, has (+4/+3) at 0.32 eV; (+3/+2) at 0.58 eV; (+2/+1) at 0.63 eV; (+1/0) at 0.73 eV; (0/−1) at 1.05 eV.", "At a charge of +3, with two unpaired electrons and 54% of the atoms' spin on one Ta, it has 1 S at 2.37 Å, 3 Se at 2.58 to 2.68 Å and 2 Ge at 2.69 to 2.78 Å, and 2 Ge atoms have moved 0.9 to 1.2 Å away from it. At a charge of +4, with one unpaired electron and 63% of the atoms' spin on one Ta, it has 1 S at 2.36 Å, 3 Se at 2.62 to 2.71 Å and 3 Ge at 2.74 to 2.82 Å, and 3 Ge atoms have moved 0.9 to 1.1 Å off their sites. At a charge of +2, with one unpaired electron and 62% of the atoms' spin on one Ta, it has 1 S at 2.37 Å, 3 Se at 2.61 to 2.69 Å and 3 Ge at 2.72 to 2.81 Å, and 3 Ge atoms have moved 1.0 to 1.1 Å off their sites. At a charge of 0, with one unpaired electron and 62% of the atoms' spin on one Ta, it has 1 S at 2.31 Å, 3 Ge at 2.64 to 2.78 Å and 3 Se at 2.68 to 2.80 Å, and 2 Ge atoms have moved 1.3 to 1.4 Å away from it. At a charge of −1, it has 1 S at 2.19 Å, 1 Ge at 2.67 Å and 2 Se at 2.67 to 2.70 Å, and 2 Ge atoms have moved 1.0 to 1.1 Å away from it.", "At a charge of +5 it can rearrange, but the best such structure that was found misses being stable by 0.02 eV where it comes nearest: it has 1 S at 2.29 Å, 3 Se at 2.53 to 2.65 Å and 2 Ge at 2.76 to 2.79 Å, and 2 Ge atoms have moved 1.2 Å away from it.", "The defect's own relaxation in HSE06 gained 0.03 eV at +5, 0.09 eV at +4, 0.04 eV at +3, 0.04 eV at +2, 0.04 eV at +1, 0.03 eV at 0 and 0.05 eV at −1.", "The following capture's numbers are only for information, and aren't settled, since one of its two states isn't counted as stable. At a charge of +1 the defect can capture an electron from the conduction-band bottom, which frees 0.82 eV. The atoms then move, by 20.5 amu^½ Å in mass-weighted distance, and give 0.71 eV to phonons, so the emission peaks at 0.11 eV. Of that relaxation, 0.04 eV is the correction for the cell's size, mostly for the ions' polarisation beyond it. The motion and its forces are only those within the cell. By the forces that set off that motion, the phonons' mean energy is 11 meV, and so the Huang–Rhys factor is 67. That makes the band 0.20 eV wide at half its height in the cold, and 0.45 eV at 300 K. The two states' parabolas cross 0.00 eV up, which is the classical barrier to capture without light. Any error in HSE06's gap passes into these energies. This capture is at the level (+1/0), 0.65 eV above the valence-band top and 0.82 eV below the conduction-band bottom. That isn't among the levels above, since the state at a charge of +1 misses being stable by 0.09 eV where it comes nearest. In that state, it has 1 S at 2.22 Å and 2 Se at 2.55 Å, and 2 Ge atoms have moved 1.0 to 1.1 Å away from it.", "Where Ta has a partly filled d or f shell, its levels are less sure, since its starting structures and spins come from semilocal functionals, and a hybrid too can misplace such a shell."], "on DD-RSH-CAM": ["Our DFT code then relaxed the perfect cell and eleven of the defect's structures in DD-RSH-CAM, on the same lattice but without dispersion forces. The perfect cell's atoms moved by up to 0.02 Å, which gained 0.01 eV, and the defect's structures were given the same moves beforehand. The valence-band top and the gap of 1.41 eV are DD-RSH-CAM's by our DFT code for the crystal's own cell, whose atoms were relaxed likewise, but on a k-mesh and with its symmetry kept. That hardly changed the gap. DD-RSH-CAM's share of exact exchange falls from 100% at short range to 8% at long range, which is the inverse of the crystal's electronic permittivity, and is half way between at 0.4 Å.", "At each structure's end our DFT code searched for a lower electronic state, with the net spin free. The atoms were held in that search, so it can miss a state that is lower only once they have moved. For the states that count it found none more than 0.03 eV lower.", "At a charge of +4 the defect was also relaxed from the structure and spin that it has in HSE06, which gave no clearly lower state that it holds tightly.", "With r²SCAN+rVV10, VASP also relaxed the states that are stable or nearly so in a larger supercell, of 144 atoms whose images lie 15.6 Å apart, and corrected them likewise. That changed their energies by +0.32 eV at +5, +0.14 eV at +4, +0.06 eV at +3, +0.21 eV at +2, +0.05 eV at +1, +0.22 eV at 0 and +0.12 eV at −1. In that cell they and the perfect crystal were last relaxed with four k-points in place of one, which by itself changed their energies by up to 0.15 eV. DD-RSH-CAM wasn't run in that cell, and its energies at those charges are given the same changes. A still larger cell might move a level by up to as much again, either way. Any other charge takes the change of the nearest one that was repeated, or of that one's earlier structure where the larger cell chose another.", "As the Fermi level rises through the gap, the defect's charge goes from +4 to +3, then +2, then 0, then −1. (+4/+3) lies 0.36 eV above the valence-band top and 1.06 eV below the conduction-band bottom. (+3/+2) lies 0.64 eV above the valence-band top and 0.77 eV below the conduction-band bottom. (+2/0) lies 0.75 eV above the valence-band top and 0.66 eV below the conduction-band bottom. It takes more than one electron at once, but there the charge +1 lies 0.02 eV higher, so near that a negative U isn't shown. (0/−1) lies 1.14 eV above the valence-band top and 0.28 eV below the conduction-band bottom.", "Counting from the valence-band top, the study from r²SCAN+rVV10's energies, in HSE06's gap of 1.5 eV, has (+4/+3) at 0.32 eV; (+3/+2) at 0.58 eV; (+2/+1) at 0.63 eV; (+1/0) at 0.73 eV; (0/−1) at 1.05 eV. That puts (+4/+3) 1.14 eV, (+3/+2) 0.87 eV, (+2/+1) 0.82 eV, (+1/0) 0.73 eV and (0/−1) 0.41 eV below HSE06's conduction-band bottom.", "At a charge of +3, with two unpaired electrons and 54% of the atoms' spin on one Ta, it has 1 S at 2.37 Å, 3 Se at 2.58 to 2.67 Å and 2 Ge at 2.70 to 2.78 Å, and 2 Ge atoms have moved 0.9 to 1.2 Å away from it. At a charge of +4, with one unpaired electron and 61% of the atoms' spin on one Ta, it has 1 S at 2.37 Å, 3 Se at 2.61 to 2.67 Å and 3 Ge at 2.72 to 2.84 Å, and 3 Ge atoms have moved 0.9 to 1.1 Å off their sites. At a charge of +2, with one unpaired electron and 61% of the atoms' spin on one Ta, it has 1 S at 2.37 Å, 3 Se at 2.61 to 2.69 Å and 3 Ge at 2.72 to 2.81 Å, and 3 Ge atoms have moved 1.0 to 1.1 Å off their sites. At a charge of 0, with one unpaired electron and 61% of the atoms' spin on one Ta, it has 1 S at 2.31 Å, 3 Ge at 2.65 to 2.79 Å and 3 Se at 2.67 to 2.80 Å, and 2 Ge atoms have moved 1.3 to 1.4 Å away from it. At a charge of −1, it has 1 S at 2.20 Å, 1 Ge at 2.67 Å and 2 Se at 2.67 to 2.70 Å, and 2 Ge atoms have moved 1.0 to 1.1 Å away from it.", "At a charge of +1 it can rearrange, but the best such structure that was found misses being stable by 0.02 eV where it comes nearest: it has 1 S at 2.22 Å and 2 Se at 2.56 Å, and 2 Ge atoms have moved 1.0 to 1.1 Å away from it.", "The defect's own relaxation in DD-RSH-CAM gained 0.02 eV at +5, 0.03 eV at +4, 0.03 eV at +3, 0.03 eV at +2, 0.04 eV at +1, 0.02 eV at 0 and 0.04 eV at −1.", "The following capture's numbers are only for information, and aren't settled, since one of its two states isn't counted as stable. At a charge of 0 the defect can capture a hole from the valence-band top, which frees 0.73 eV. The atoms then move, by 20.3 amu^½ Å in mass-weighted distance, and give 0.17 eV to phonons, so the emission peaks at 0.56 eV. Of that relaxation, 0.05 eV is the correction for the cell's size, mostly for the ions' polarisation beyond it. The motion and its forces are only those within the cell. Any error in DD-RSH-CAM's gap passes into these energies. So this capture's relaxation may include a step from one well to another, which one pair of parabolas doesn't describe, and no phonon energy, Huang–Rhys factor, barrier or width is given. This capture is at the level (+1/0), 0.73 eV above the valence-band top and 0.69 eV below the conduction-band bottom. That isn't among the levels above, since the state at a charge of +1 misses being stable by 0.02 eV where it comes nearest. In that state, it has 1 S at 2.22 Å and 2 Se at 2.56 Å, and 2 Ge atoms have moved 1.0 to 1.1 Å away from it.", "Where Ta has a partly filled d or f shell, its levels are less sure, since its starting structures and spins come from semilocal functionals, and a hybrid too can misplace such a shell."]}, "run_times": ["HSE06 single point, with a search for lower states, in our DFT code, 2 runs (64 to 65 atoms): 206 to 491 s each on 8 vCPUs (AMD EPYC, Intel Xeon).", "HSE06 relaxation, with a search for lower states, in our DFT code, 13 runs (64 to 65 atoms): 131 to 3,719 s each on 8 vCPUs (AMD EPYC, Intel Xeon).", "HSE06 band edges of the host in our DFT code (16 atoms): 18 s on 16 vCPUs (AMD EPYC).", "HSE06 relaxation of the host's own cell in our DFT code (16 atoms): 236 s on 8 vCPUs (Intel Xeon).", "HSE06 band edges of the host in our DFT code (16 atoms): 35 s on 8 vCPUs (AMD EPYC).", "DD-RSH-CAM single point, with a search for lower states, in our DFT code, 2 runs (64 to 65 atoms): 240 to 311 s each on 8 vCPUs (AMD EPYC, Intel Xeon).", "DD-RSH-CAM relaxation, with a search for lower states, in our DFT code, 13 runs (64 to 65 atoms): 286 to 3,684 s each on 8 vCPUs (AMD EPYC, Intel Xeon).", "DD-RSH-CAM band edges of the host in our DFT code (16 atoms): 32 s on 16 vCPUs (AMD EPYC).", "DD-RSH-CAM relaxation of the host's own cell in our DFT code (16 atoms): 495 s on 8 vCPUs (Intel Xeon).", "DD-RSH-CAM band edges of the host in our DFT code (16 atoms): 177 s on 8 vCPUs (Intel Xeon).", "HSE06 single point of a reference in our DFT code (1 atoms): 13 s on 8 vCPUs (AMD EPYC).", "r²SCAN+rVV10 single point, with a search for lower states, in our DFT code, 7 runs (64 to 65 atoms): 139 to 311 s each on 8 vCPUs (AMD EPYC, Intel Xeon).", "r²SCAN+rVV10 single point of a reference in our DFT code (1 atoms): 7 s on 8 vCPUs (Intel Xeon).", "G₀W₀ of the host in our DFT code (16 atoms): 109 s on 16 vCPUs (Intel Xeon).", "G₀W₀ of a doped supercell in our DFT code, 2 runs (65 atoms): 149 to 151 s each on 16 vCPUs (Intel Xeon)."]}